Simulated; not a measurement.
{"formula": "BiInTa2O8", "space_group": "P-1", "property": "relaxed structure and formation energy", "method": {"name": "r²SCAN", "program": "dft", "known_error": "On oxides and halides in our tests, it missed measured formation enthalpies by 0.07 eV per atom and volumes by 1% on average. Its competing phases and elements may have used any of our builds. Put on one zero, their energies agreed within 0.13 meV per atom in nine of ten, but about one magnetic run in fifty ended in another state."}, "notes": ["A learned potential took the relaxation's first steps, and DFT finished it. No distortion of lower symmetry was looked for, except any that an order of spins or orbitals brings, so the crystal may be unstable against one.", "The values with spin–orbit coupling rest on a further run, with no atom moved. All the others leave it out. In our tests on four compounds of Pb, formation energies lay 0.12 eV per atom below measured enthalpies on average without the coupling, and 0.03 below with it.", "The hull is built from a list of measured and predicted phases of these elements, in the same method. Most of those were relaxed by a learned potential and then loosely by DFT, which in a few left the potential's cell as it was.", "In our tests the cohesive energies of 22 transition metals missed by 0.4 eV per atom on average, and a compound carries its elements' errors in proportion.", "Without spin–orbit coupling, which lowers free atoms of Tl, Pb, Bi and Po, the cohesive energy is too high.", "A label such as Ta1 counts that element's sites, in the structure's order.", "Our list of phases has no other structure of this formula, so none was compared.", "The relaxed crystal is itself among the listed phases, one from the Materials Project.", "With spin–orbit coupling a gap in r²SCAN is usually too narrow, so it needn't be nearer the real one than the gap without."], "values": {"formation_energy_eV_per_atom": -2.5, "energy_above_hull_meV_per_atom": 29, "cohesive_energy_eV_per_atom": 6.11, "band_gap_eV": 3.61, "gap_is_direct": false, "least_direct_gap_eV": 3.64, "density_g_per_cm3": 8.83, "volume_Å3_per_atom": 12.75, "magnetic_order": "none", "formation_energy_with_spin_orbit_eV_per_atom": -2.453, "band_gap_with_spin_orbit_eV": 3.47, "least_direct_gap_with_spin_orbit_eV": 3.53, "dimensions_of_bonding": 3, "is_polar": false, "nearest_neighbours_Å": {"Ta–O": 1.89, "In–O": 2.1, "Bi–O": 2.21}, "neighbours": {"Bi": "8 O at 2.21 to 2.82 Å", "In": "6 O at 2.10 to 2.31 Å [InO₆ octahedron, uneven bonds, angles 70 to 106°]", "Ta1 and Ta2": "6 O at 1.89 to 2.16 Å [TaO₆ octahedron, uneven bonds, angles 77 to 103°]", "O1": "1 Ta at 1.97 Å, 1 In at 2.21 Å and 2 Bi at 2.45 Å", "O2 and O5": "2 Ta at 1.89 to 2.09 Å (144 to 149° apart) and 1 Bi at 2.56 to 2.82 Å", "O3 and O7": "1 Ta at 1.93 to 1.96 Å, 1 In at 2.10 to 2.15 Å and 1 Bi at 2.27 to 2.44 Å", "O4": "2 Ta at 1.92 and 2.16 Å and 1 In at 2.22 Å", "O6": "2 Ta at 2.00 and 2.03 Å (131° apart) and 1 In at 2.31 Å", "O8": "1 Ta at 2.08 Å, 1 In at 2.13 Å and 2 Bi at 2.21 and 2.77 Å"}, "shortest_distances_of_other_pairs_Å": {"In–Ta": 3.38, "Bi–Ta": 3.5, "Bi–In": 3.56, "Ta–Ta": 3.67, "Bi–Bi": 3.96}, "lowest_mixture_of_other_formulas": [{"formula": "BiTaO4", "space_group": "Pnna", "share_of_atoms": 0.5, "formation_energy_eV_per_atom": -2.427, "structure_is_from": "the Materials Project"}, {"formula": "InTaO4", "space_group": "P2/c", "share_of_atoms": 0.5, "formation_energy_eV_per_atom": -2.632, "structure_is_from": "the Materials Project"}], "energy_above_that_mixture_meV_per_atom": 29}, "structure": {"cell": {"a": 5.368, "b": 7.6, "c": 7.643, "alpha": 100.68, "beta": 91.41, "gamma": 91.85}, "sites": [["Bi", "2i", 0.2477, 0.12, 0.3693], ["In", "2i", 0.2186, 0.1818, 0.8665], ["Ta", "2i", 0.2519, 0.6791, 0.8255], ["Ta", "2i", 0.2788, 0.654, 0.3196], ["O", "2i", 0.0241, 0.8347, 0.3746], ["O", "2i", 0.0694, 0.4429, 0.2918], ["O", "2i", 0.0891, 0.906, 0.8213], ["O", "2i", 0.1317, 0.6782, 0.0596], ["O", "2i", 0.3647, 0.6714, 0.5643], ["O", "2i", 0.4114, 0.4376, 0.8009], ["O", "2i", 0.4313, 0.199, 0.1037], ["O", "2i", 0.4912, 0.8877, 0.3154]], "relaxed_in": "r²SCAN", "before_relaxation": {"source": "a calculated one from the Alexandria database", "space_group": "P-1", "cell": {"a": 5.414, "b": 7.706, "c": 7.708, "alpha": 100.78, "beta": 91.56, "gamma": 91.87}, "sites": [["Bi", "2i", 0.2497, 0.119, 0.3734], ["In", "2i", 0.2178, 0.1815, 0.8654], ["Ta", "2i", 0.2526, 0.6807, 0.8247], ["Ta", "2i", 0.2799, 0.6522, 0.3191], ["O", "2i", 0.0257, 0.8345, 0.3766], ["O", "2i", 0.068, 0.4439, 0.2919], ["O", "2i", 0.0911, 0.9049, 0.8185], ["O", "2i", 0.1346, 0.6801, 0.0601], ["O", "2i", 0.3674, 0.671, 0.5643], ["O", "2i", 0.4126, 0.4389, 0.8], ["O", "2i", 0.4303, 0.1994, 0.1035], ["O", "2i", 0.4951, 0.886, 0.3203]]}}, "notes_on_the_results": {"notes": ["Through its 8 O, Bi shares edges with 2 Bi, 2 In and 4 Ta, and corners with 2 In and 2 Ta. Through its 6 O, In shares edges with 2 Bi and 2 Ta, and corners with 2 Bi and 4 Ta. Through its 6 O, Ta1 shares edges with 2 Bi, and corners with 4 In and 4 Ta (Ta–O–Ta 131 to 149°). Through its 6 O, Ta2 shares edges with 2 Bi and 2 In, and corners with 2 Bi and 4 Ta (Ta–O–Ta 131 to 149°).", "The formation energy is relative to rhombohedral Bi, tetragonal In, bcc Ta and O₂ molecules.", "No moments survive from a start with parallel spins.", "The band gap is indirect, from a point near k = (−0.34, 0.01, 0.09) to the zone-boundary point k = (0, 0.5, −0.5). The least direct gap lies at a point near k = (−0.25, 0.35, 0.27). Here k is in the reciprocal axes of the conventional cell.", "Without spin–orbit coupling, a wide gap in r²SCAN of an oxide of Bi is typically within about 10% of the measured edge of absorption."]}, "run_times": {"relaxation_and_ground_state": ["The learned potential PET-MAD, first guess at the structure, which DFT may not use (24 atoms): 10 s on 4 vCPUs (Intel Xeon).", "r²SCAN single point, 2 runs (24 atoms): 10 s (36 k-points, spin-polarised) and 16 s (128 k-points) on 16 vCPUs (AMD EPYC).", "r²SCAN single point (24 atoms, 24 k-points): 14 s on 4 vCPUs (AMD EPYC).", "r²SCAN relaxation (24 atoms, 36 k-points, 7 steps): 16 s on 16 vCPUs (AMD EPYC).", "r²SCAN single point with band energies, 3 runs (24 atoms, 36 k-points): from 10 s (bands at 30 k-points) to 24 s (bands at 91 k-points) on 16 vCPUs (AMD EPYC), summing to 57 s.", "r²SCAN+SOC single point with band energies, 2 runs (24 atoms, 24 k-points): 24 s (with a search for the band edges over many further k-points) and 28 s (bands at 15 k-points) on 16 vCPUs (AMD EPYC).", "Together these used 42 vCPU-minutes."]}}